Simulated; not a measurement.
{"property": "how strain changes a hop's barrier", "host": "fcc Au", "formula": "Au", "defect": "an interstitial O", "symbol": "O_i", "method": "Plane-wave PAW DFT, in a supercell of 108 sites with 4×4×4 k-points, Methfessel–Paxton smearing of 0.2 eV and the defect's own symmetry, at 0 K and without vibrations, dispersion or spin–orbit coupling. The starts are the lowest form and the highest saddle of the lowest path for long-range travel that a search with elastic bands had found in r²SCAN, without strain and with an older build. PBEsol relaxed the atoms to 0.005 eV/Å without strain, and to 0.01 at each strain of the series. The saddle, to twice those forces, came from a minimum-mode search on 2×2×2 k-points that tested its curvature and order once but not its ends, and was mostly followed by relaxations across that mode and our own Newton steps along it. r²SCAN and RPBE each moved the atoms again, without strain. Each method has its own lattice and elastic constants, and its cutoff's middle is 510 eV in PBEsol, 570 eV in r²SCAN and 510 eV in RPBE. Each relaxed cell was searched for lower electronic states of that symmetry. A strained one starts from the unstrained structure and magnetic order, so another form may come lower under strain. Dipoles come from the stress less the perfect supercell's, averaged over the defect's own symmetry.", "known_error": "This kind missed its check against measurements. The main methods missed five measured migration volumes, all small and four of them in metals, by 93% of their mean size on average, and one in its sign. PBEsol came within 15% on average of ten activation volumes of diffusion in Cu, Ag, Au and Al, but those are mostly the vacancy's formation. Five interstitials' anisotropies at rest in bcc metals came within 4% on average, though four were measured only as one range. No compound or saddle's anisotropy was checked. The k-mesh suits the barrier and the migration volume, in which its error mostly cancels, but is coarse for each state's own relaxation volume and dipole. ", "definitions": "Strain and stress are positive in tension. The conventional cell's a lies along x and its b in the plane of x and y, and tensors are listed as xx, yy, zz, yz, xz and xy. The elastic dipole is minus the formation energy's slope in the strain, with the atoms' chemical potentials fixed. The relaxation volume is that energy's slope in the pressure, where 1 Å³ is 6.24 meV/GPa. It's the crystal's change of volume at a fixed number of sites. An atom's listed neighbours are only its nearest, and may leave out bonds that are over about a tenth longer. The barrier is the saddle's energy over the lowest form's, which needn't lie beside it, and leaves out the defect's formation. The migration dipole is the saddle's less the mean over the lowest form's orientations, and a positive migration volume means that pressure raises the barrier. Under biaxial strain the crystal is a film on the named plane with a free face, and under uniaxial stress a bar along the named direction with free sides, both by linear elasticity. Slopes are for the printed orientation under each equivalent plane or direction. The series takes at each sign the one that lowers the energy most, as if the defect could turn, and does so for the form and the saddle separately, so it gives the easiest copy of this hop, which needn't be enough for long-range travel. The barrier's slopes hold only while a strain splits the lowest form's orientations by less than kT.", "notes": [], "host_crystal": {"space_group": "Fm-3m", "a_b_c_Å": {"PBEsol": [4.083, 4.083, 4.083], "r²SCAN": [4.124, 4.124, 4.124], "RPBE": [4.198, 4.198, 4.198]}, "volume_per_atom_Å3": {"PBEsol": 17.01, "r²SCAN": 17.54, "RPBE": 18.5}, "bulk_modulus_GPa": {"PBEsol": 175, "r²SCAN": 154, "RPBE": 121}, "elastic_constants_in_PBEsol_GPa": {"C11": 193, "C12": 166, "C44": 34}}, "lowest_form": {"structure_in_PBEsol": {"point_group_within_0.04_Å": "-43m", "in_words": "One O lies between the sites, with 4 Au at 2.12 Å. The host's other largest moves are Au by 0.35 Å, Au by 0.35 Å, Au by 0.35 Å and Au by 0.35 Å.", "nearest_atoms_Å": ["O 0.00 0.00 0.00", "Au -1.22 1.22 1.22", "Au -1.22 -1.22 -1.22", "Au 1.22 1.22 -1.22", "Au 1.22 -1.22 1.22"]}, "Bader_charges_and_volumes_in_PBEsol": "O -0.82 e and 8.9 Å³", "elastic_dipole_eV": {"PBEsol": [15.2, 15.2, 15.2, 0.0, 0.0, 0.0], "r²SCAN": [13.7, 13.7, 13.7, 0.0, 0.0, 0.0], "RPBE": [12.0, 12.0, 12.0, 0.0, 0.0, 0.0]}, "relaxation_volume_Å3": {"PBEsol": 13.9, "r²SCAN": 14.2, "RPBE": 15.9}}, "saddle": {"structure_in_PBEsol": {"point_group_within_0.04_Å": "3m", "in_words": "One O lies between the sites, with 3 Au at 2.12 Å. The host's other largest moves are Au by 0.40 Å, Au by 0.40 Å and Au by 0.40 Å.", "nearest_atoms_Å": ["O 0.00 0.00 0.00", "Au -1.99 0.53 -0.53", "Au 0.53 -1.99 -0.53", "Au 0.53 0.53 1.99"]}, "Bader_charges_and_volumes_in_PBEsol": "O -0.82 e and 8.7 Å³", "elastic_dipole_eV": {"PBEsol": [15.1, 15.1, 15.1, 0.8, 0.8, -0.8], "r²SCAN": [13.6, 13.6, 13.6, 0.6, 0.6, -0.6], "RPBE": [11.5, 11.5, 11.5, 0.2, 0.2, -0.2]}, "relaxation_volume_Å3": {"PBEsol": 13.9, "r²SCAN": 14.2, "RPBE": 15.3}}, "hop": {"largest_moves_between_its_ends": "O by (-2.0, 0.0, 0.0) Å", "barrier_eV": {"PBEsol": 0.57, "r²SCAN": 0.56, "RPBE": 0.51}, "migration_dipole_eV": {"PBEsol": [0.0, 0.0, 0.0, 0.8, 0.8, -0.8], "r²SCAN": [-0.1, -0.1, -0.1, 0.6, 0.6, -0.6], "RPBE": [-0.5, -0.5, -0.5, 0.2, 0.2, -0.2]}, "migration_volume_Å3": {"PBEsol": 0.0, "r²SCAN": -0.1, "RPBE": -0.7}, "slopes_of_the_barrier": {"meV_per_%_of_biaxial_strain": {"(1 1 1), (1 -1 -1), (1 -1 1)": {"PBEsol": 13, "r²SCAN": 10, "RPBE": 7}, "(1 1 -1)": {"PBEsol": -37, "r²SCAN": -27, "RPBE": -9}}, "meV_per_%_of_strain_under_uniaxial_stress": {"[1 0 0], [0 1 0], [0 0 1]": {"PBEsol": 0, "r²SCAN": 0, "RPBE": 0}}}, "classical_rates_with_an_assumed_prefactor_of_1e13_per_s": {"at_400_°C": {"log10_of_hops_per_s": {"PBEsol": 8.7, "r²SCAN": 8.8, "RPBE": 9.2}, "factor_at_1_GPa_of_pressure": {"PBEsol": 1.0, "r²SCAN": 1.0, "RPBE": 1.1}, "range_of_the_methods_in_decades": 0.5}}}, "agreement_of_the_methods": "Each of the defect's volumes and slopes has 3 methods. Of the 5 that aren't close to zero, they agree on every sign, and their range is a median 46% of the largest size.", "series_in_PBEsol": {"hydrostatic_pressure": {"volume_change_%": [-1.5, 0.0, 1.5], "pressure_GPa": [2.75, 0.0, -2.5], "lowest_form": {"mean_distance_from_O_to_its_4_nearest_Au_Å": [2.106, 2.118, 2.129]}, "saddle": {"mean_distance_from_O_to_its_3_nearest_Au_Å": [2.107, 2.123, 2.138]}, "barrier_eV": [0.574, 0.574, 0.575]}, "biaxial_strain_on_(1 1 1)_unless_another_is_named": {"strain_%": [-2.0, -1.0, 0.0, 1.0, 2.0], "stress_GPa": [-4.09, -1.82, 0.0, 1.45, 2.59], "volume_change_per_unit_strain": 0.62, "lowest_form": {"mean_distance_from_O_to_its_4_nearest_Au_Å": [2.112, 2.114, 2.118, 2.123, 2.128]}, "saddle": {"plane": ["(1 1 1)", "(1 1 1)", null, "(1 1 -1)", "(1 1 -1)"], "mean_distance_from_O_to_its_3_nearest_Au_Å": [2.132, 2.125, 2.123, 2.156, 2.184]}, "barrier_eV": [0.472, 0.547, 0.574, 0.55, 0.536]}, "uniaxial_stress_along_[1 0 0]_unless_another_is_named": {"strain_%": [-1.0, 0.0, 1.0], "stress_GPa": [-0.35, 0.0, 0.42], "volume_change_per_unit_strain": 0.07, "lowest_form": {"mean_distance_from_O_to_its_4_nearest_Au_Å": [2.117, 2.118, 2.118]}, "saddle": {"mean_distance_from_O_to_its_3_nearest_Au_Å": [2.123, 2.123, 2.124]}, "barrier_eV": [0.574, 0.574, 0.573]}}, "run_times": ["PBEsol relaxation and search for lower states of the perfect supercell, in the DFT code (108 atoms): 129 s on 32 vCPUs (Intel Xeon).", "PBEsol relaxation and search for lower states, in the DFT code (109 atoms): 475 s on 32 vCPUs (Intel Xeon).", "PBEsol relaxations and searches for lower states under strain of the perfect supercell, in the DFT code, 4 runs (108 atoms): 187 to 395 s each on 32 vCPUs (AMD EPYC, Intel Xeon).", "PBEsol relaxations and searches for lower states under strain, in the DFT code, 3 runs (109 atoms): 365 to 1,038 s each on 32 vCPUs (Intel Xeon).", "PBEsol saddle search, in the DFT code (109 atoms): 747 s on 32 vCPUs (Intel Xeon).", "PBEsol saddle search and search for lower states, in the DFT code (109 atoms): 349 s on 32 vCPUs (Intel Xeon).", "PBEsol saddle searches and searches for lower states under strain, in the DFT code, 3 runs (109 atoms): 974 to 3,863 s each on 32 vCPUs (Intel Xeon).", "PBEsol saddle searches and searches for lower states under strain, in the DFT code, in which at least one calculation stopped for want of memory, 2 runs (109 atoms): 422 to 475 s each on 32 vCPUs (AMD EPYC).", "r²SCAN relaxation and search for lower states of the perfect supercell, in the DFT code (108 atoms): 193 s on 32 vCPUs (Intel Xeon).", "r²SCAN relaxation and search for lower states, in the DFT code (109 atoms): 376 s on 32 vCPUs (AMD EPYC 9755).", "r²SCAN saddle search and search for lower states, in the DFT code (109 atoms): 863 s on 32 vCPUs (AMD EPYC 9755).", "RPBE relaxation and search for lower states of the perfect supercell, in the DFT code (108 atoms): 39 s on 32 vCPUs (AMD EPYC).", "RPBE relaxation and search for lower states, in the DFT code (109 atoms): 174 s on 32 vCPUs (AMD EPYC 9755).", "RPBE saddle search and search for lower states, in the DFT code (109 atoms): 5,337 s on 32 vCPUs (AMD EPYC 9755)."]}